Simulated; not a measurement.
{"material": "amorphous SiO₂/largely crystalline HfO₂ with an oxide layer of 50% Ge and 50% Y", "family": "dipole layers between amorphous silica and largely crystalline hafnia", "design": {"dopant": "Y", "codopant": "Ge", "share": 50}, "added_cations_1e14_per_cm2": {"Ge": 3.63, "Y": 3.63}, "method": "Learned potentials made this structure. NEP89 quenched the two films, and PET-MAD relaxed them, and then, with every mass set to 25 u, melted the middle of the stack at 5000 K, held it at 3200 K for 4.5 ps, cooled it to 1400 K in 9 ps and then to 100 K, and relaxed it. r²SCAN at 500 eV (PAW, Γ point, dipole correction) then relaxed it for up to 12 steps, towards 0.12 eV/Å. Atoms tagged 0 stayed where the potentials put them, and those tagged 2 moved as one body. The undoped stacks' and crystalline oxides' values were calculated beforehand in the DFT code, with the same PAW files. A threshold shift is the vacuum step of a blank, which is the same stack with a layer of HfO₂, less this stack's.", "check_against_measurements": "This method missed its check: for six elements, differences between mean shifts were 0.32 V off, where 0.25 was allowed and predicting no change gives 0.44. That supports a large change's direction, and not its size. The other quantities are unchecked. No measured shift was compared for Ge. Measured with Y alone, in other stacks: −0.14 V for 0.1 nm of its oxide, and −0.22 V for 0.7 nm (Zheng et al., IEEE Transactions on Electron Devices, 2022).", "limits": "There is no silicon channel, gate metal or fixed charge, and the layer was put at the interface by hand. The potentials have no explicit long-range electrostatics. PET-MAD's energies favour large dipoles more than r²SCAN's do, so it probably exaggerates differences between layers. The slab's free faces can set its gap. The melt's height is fixed by an assumed volume for each oxide, which the added thickness mostly repeats.", "note": "This is one small glass. Its step scatters from glass to glass by 0.6 to 1.2 V, depending on the layer, so only the mean of many is a prediction. A state's shares are as the DFT code divides it among the atoms, and another division would give other shares.", "zero_of_the_shifts": "The blank only adds HfO₂ to HfO₂, which should shift nothing, yet its vacuum step lies 0.26 ± 0.05 V from that of the stack with no layer, for an unknown cause. So the zero of these shifts is unsure by about that much, and those from the blank were mostly more negative than the measured ones. This layer's mean shift is negative from the blank and positive from the stack with no layer, so the calculation doesn't show which way it moves a threshold.", "threshold_shift_of_all_cells_V": {"mean": -0.162, "standard_error": 0.073, "cells": 127, "mean_from_the_stack_with_no_layer": 0.098}, "r2SCAN": {"vacuum_step_hafnia_less_silica_eV": -1.398, "slab_gap_eV": 4.243, "highest_filled_state_shares": {"O": 0.95, "Si": 0.0, "Hf": 0.05, "Ge": 0.0, "Y": 0.0}, "lowest_empty_state_shares": {"O": 0.47, "Si": 0.01, "Hf": 0.4, "Ge": 0.06, "Y": 0.06}, "threshold_shift_V": 0.016, "largest_force_left_eV_per_angstrom": 0.139, "dopants": {"Ge": {"effective_coordination_number": 4.6, "oxygen_bond_angstrom": 1.81, "share_of_its_oxygens_on_Si": 0.19, "share_of_its_oxygens_on_Hf": 0.69}, "Y": {"effective_coordination_number": 5.34, "oxygen_bond_angstrom": 2.294, "share_of_its_oxygens_on_Si": 0.35, "share_of_its_oxygens_on_Hf": 0.59}}, "Si_O_Si_bridges": 44, "oxygens_on_one_Si": 8, "O_O_bonds": 0}, "structure_from_the_learned_potentials": {"cell_angstrom": [10.5, 10.5, 29.0], "elements": "O O O O O O O O Si O Si O O O Si O Si O O Si O Si O O Si Si Si O O O Si O O O Si O Si O O O Si O O O O O O O O Si Si Si Si O Si O O O O Si O O Si O Si O Si O O O Si Si Hf O O Hf Hf O O O O Hf O O O O O Hf O Hf O O O O Hf O O Hf O Hf O Hf O O O O O O Hf O O O O Hf Hf Hf O Hf O O Hf O O O Hf O Hf O O O Hf Hf O O Hf O Hf O O O Hf O Hf O Ge O Y O Y Ge O O O O O O O Ge O Y O O O Y Ge O", "tags": "0010101011011011001010000001111001010101011010001010001011110011101010112121222212122121111211212112121222112222121121221121221221221121111212111111111111111111111111", "positions_angstrom": [[5.346, 7.885, 5.451], [6.791, 5.822, 5.852], [6.757, 8.633, 9.318], [0.037, 2.566, 6.667], [9.022, 5.656, 12.219], [3.437, 4.273, 8.086], [0.552, 4.106, 12.15], [1.665, 0.792, 5.699], [4.076, 8.61, 11.605], [6.534, 0.473, 10.479], [1.586, 2.216, 6.461], [7.367, 4.684, 9.994], [0.47, 9.193, 10.725], [2.336, 8.826, 7.197], [7.373, 10.175, 9.316], [1.704, 3.276, 9.948], [7.77, 0.373, 6.299], [4.191, 5.452, 5.827], [6.837, 4.315, 12.823], [1.474, 7.513, 7.674], [5.402, 2.099, 12.109], [8.383, 5.905, 6.121], [7.542, 0.557, 7.895], [5.347, 9.317, 7.647], [9.937, 8.491, 5.911], [5.214, 8.133, 8.762], [2.143, 9.734, 5.836], [2.12, 5.689, 15.159], [9.451, 2.625, 14.21], [4.331, 8.06, 10.072], [9.513, 9.636, 11.285], [5.153, 6.782, 7.846], [8.458, 3.424, 7.986], [3.088, 3.336, 12.142], [2.932, 2.97, 8.901], [4.354, 10.21, 11.654], [5.375, 6.476, 6.249], [8.762, 8.207, 11.534], [8.534, 5.994, 7.746], [2.528, 8.275, 11.77], [9.028, 3.075, 6.488], [6.442, 0.039, 13.305], [9.883, 4.952, 9.772], [8.937, 9.77, 6.0], [0.754, 6.562, 11.405], [9.098, 7.178, 5.374], [3.725, 9.862, 5.395], [1.899, 6.135, 6.894], [8.864, 10.223, 9.923], [8.52, 4.809, 8.856], [8.129, 7.016, 12.33], [2.922, 4.879, 6.655], [5.168, 9.394, 6.019], [10.449, 7.977, 7.365], [5.734, 0.527, 11.879], [0.84, 8.941, 5.132], [6.732, 6.603, 11.617], [1.162, 1.532, 12.053], [9.472, 10.447, 12.652], [1.628, 2.927, 11.545], [6.382, 10.398, 5.586], [2.355, 1.893, 7.847], [1.371, 7.883, 10.736], [4.131, 2.424, 9.832], [6.303, 4.431, 14.379], [8.192, 1.866, 5.791], [4.437, 3.097, 11.289], [2.261, 3.598, 5.863], [1.755, 7.378, 9.244], [8.988, 4.465, 5.636], [10.293, 5.314, 11.286], [6.543, 5.022, 11.36], [3.884, 2.397, 23.443], [9.444, 6.876, 16.982], [2.595, 4.15, 23.813], [2.84, 9.264, 16.576], [1.219, 4.149, 22.343], [0.096, 9.399, 22.047], [7.876, 5.892, 21.853], [7.871, 9.394, 21.852], [4.427, 0.255, 16.555], [3.881, 9.397, 23.444], [6.577, 4.34, 20.191], [5.35, 5.898, 22.045], [5.035, 7.647, 23.864], [3.839, 4.157, 19.992], [2.623, 9.397, 21.861], [5.67, 7.563, 17.908], [9.313, 4.572, 19.186], [0.266, 3.611, 18.313], [7.855, 7.421, 13.893], [7.841, 7.646, 23.805], [6.775, 0.413, 20.053], [4.208, 6.301, 18.765], [1.218, 7.65, 22.345], [6.602, 7.636, 20.088], [2.59, 0.647, 23.815], [2.762, 9.641, 19.819], [1.631, 7.728, 20.077], [3.886, 5.897, 23.441], [1.73, 2.73, 14.755], [6.47, 4.149, 22.338], [1.592, 0.74, 20.257], [10.281, 7.65, 23.868], [5.037, 4.148, 23.866], [2.593, 7.65, 23.816], [0.194, 4.372, 16.44], [2.159, 2.606, 17.939], [9.129, 9.397, 23.436], [2.626, 5.901, 21.86], [0.099, 2.399, 22.047], [5.345, 9.399, 22.048], [1.372, 4.04, 20.117], [9.131, 2.398, 23.437], [5.605, 0.514, 18.29], [0.284, 3.981, 14.409], [5.032, 0.648, 23.868], [2.952, 2.332, 19.759], [7.839, 0.65, 23.801], [10.28, 0.648, 23.865], [0.207, 8.04, 18.381], [4.106, 0.668, 19.772], [7.842, 4.15, 23.814], [4.208, 7.574, 16.075], [6.462, 0.649, 22.336], [7.873, 2.406, 21.853], [7.862, 9.227, 19.75], [0.102, 5.9, 22.052], [10.284, 4.147, 23.867], [9.239, 7.563, 19.721], [1.216, 0.649, 22.343], [9.131, 5.896, 23.439], [9.348, 0.263, 15.581], [5.913, 2.953, 14.916], [6.465, 7.649, 22.335], [1.598, 9.6, 18.168], [2.516, 5.782, 19.718], [4.94, 2.478, 18.144], [2.159, 10.443, 15.239], [2.624, 2.395, 21.861], [7.98, 5.805, 19.747], [5.347, 2.399, 22.047], [5.284, 4.412, 18.635], [9.842, 1.941, 17.968], [3.814, 5.835, 15.597], [4.151, 4.547, 16.729], [5.954, 8.565, 14.431], [5.054, 5.521, 14.379], [7.627, 1.494, 14.648], [9.004, 0.617, 17.252], [9.35, 9.728, 18.341], [7.559, 4.972, 15.295], [6.89, 7.514, 16.149], [4.83, 7.973, 12.849], [7.296, 1.096, 16.996], [6.728, 5.815, 18.106], [5.041, 4.569, 11.024], [8.333, 6.554, 15.533], [1.176, 5.982, 18.155], [0.531, 0.766, 13.983], [4.156, 8.985, 18.427], [6.72, 9.255, 18.066], [1.229, 7.879, 16.466], [3.504, 2.324, 16.135], [0.641, 6.189, 16.245], [10.041, 6.063, 14.742]]}, "structure_after_r2SCAN": {"cell_angstrom": [10.5, 10.5, 29.0], "elements": "O O O O O O O O Si O Si O O O Si O Si O O Si O Si O O Si Si Si O O O Si O O O Si O Si O O O Si O O O O O O O O Si Si Si Si O Si O O O O Si O O Si O Si O Si O O O Si Si Hf O O Hf Hf O O O O Hf O O O O O Hf O Hf O O O O Hf O O Hf O Hf O Hf O O O O O O Hf O O O O Hf Hf Hf O Hf O O Hf O O O Hf O Hf O O O Hf Hf O O Hf O Hf O O O Hf O Hf O Ge O Y O Y Ge O O O O O O O Ge O Y O O O Y Ge O", "tags": "0010101011011011001010000001111001010101011010001010001011110011101010112121222212122121111211212112121222112222121121221121221221221121111212111111111111111111111111", "positions_angstrom": [[5.346, 7.885, 5.451], [6.791, 5.822, 5.852], [6.734, 8.663, 9.341], [0.037, 2.566, 6.667], [8.982, 5.653, 12.086], [3.437, 4.273, 8.086], [0.464, 3.998, 12.025], [1.665, 0.792, 5.699], [4.07, 8.522, 11.607], [6.45, 0.555, 10.386], [1.586, 2.216, 6.461], [7.317, 4.727, 9.914], [0.393, 9.119, 10.834], [2.336, 8.826, 7.197], [7.342, 10.208, 9.307], [1.652, 3.294, 9.855], [7.77, 0.373, 6.299], [4.191, 5.452, 5.827], [7.002, 4.009, 12.589], [1.474, 7.513, 7.674], [5.218, 1.991, 12.151], [8.383, 5.905, 6.121], [7.542, 0.557, 7.895], [5.347, 9.317, 7.647], [9.937, 8.491, 5.911], [5.214, 8.133, 8.762], [2.143, 9.734, 5.836], [2.19, 5.304, 14.867], [9.655, 2.329, 14.026], [4.348, 7.959, 10.081], [9.411, 9.597, 11.276], [5.153, 6.782, 7.846], [8.458, 3.424, 7.986], [2.966, 3.323, 12.072], [2.932, 2.97, 8.901], [4.303, 10.126, 11.553], [5.375, 6.476, 6.249], [8.584, 8.195, 11.378], [8.534, 5.994, 7.746], [2.511, 8.233, 11.778], [9.028, 3.075, 6.488], [6.45, -0.12, 13.103], [9.896, 4.942, 9.717], [8.937, 9.77, 6.0], [0.778, 6.491, 11.405], [9.098, 7.178, 5.374], [3.725, 9.862, 5.395], [1.899, 6.135, 6.894], [8.826, 10.288, 9.943], [8.52, 4.809, 8.856], [8.083, 6.988, 12.256], [2.922, 4.879, 6.655], [5.168, 9.394, 6.019], [10.449, 7.977, 7.365], [5.658, 0.469, 11.792], [0.84, 8.941, 5.132], [6.64, 6.486, 11.717], [1.125, 1.421, 11.852], [9.348, 10.384, 12.668], [1.552, 2.854, 11.409], [6.382, 10.398, 5.586], [2.355, 1.893, 7.847], [1.345, 7.843, 10.757], [4.088, 2.383, 9.841], [6.485, 4.057, 14.156], [8.192, 1.866, 5.791], [4.357, 3.05, 11.306], [2.261, 3.598, 5.863], [1.723, 7.4, 9.25], [8.988, 4.465, 5.636], [10.28, 5.279, 11.237], [6.536, 4.92, 11.318], [3.924, 1.966, 23.13], [9.523, 6.595, 16.708], [2.635, 3.719, 23.5], [2.93, 8.809, 16.327], [1.258, 3.718, 22.03], [0.136, 8.968, 21.734], [7.916, 5.461, 21.539], [7.91, 8.963, 21.539], [4.822, -0.506, 16.065], [3.92, 8.966, 23.131], [6.633, 3.892, 19.875], [5.389, 5.467, 21.732], [5.074, 7.216, 23.551], [3.895, 3.682, 19.64], [2.662, 8.966, 21.547], [5.712, 7.113, 17.631], [9.415, 4.249, 18.898], [0.322, 3.234, 18.029], [8.03, 7.434, 13.821], [7.88, 7.215, 23.492], [6.824, -0.007, 19.727], [4.293, 5.852, 18.522], [1.257, 7.219, 22.032], [6.66, 7.191, 19.811], [2.629, 0.216, 23.502], [2.819, 9.215, 19.522], [1.687, 7.299, 19.804], [3.926, 5.466, 23.128], [1.857, 2.421, 14.536], [6.509, 3.718, 22.025], [1.638, 0.304, 19.954], [10.321, 7.219, 23.555], [5.076, 3.717, 23.552], [2.632, 7.219, 23.503], [0.249, 4.065, 16.213], [2.198, 2.173, 17.634], [9.169, 8.966, 23.123], [2.666, 5.47, 21.546], [0.138, 1.969, 21.734], [5.385, 8.968, 21.735], [1.428, 3.634, 19.798], [9.171, 1.967, 23.124], [5.741, 0.061, 17.941], [0.424, 3.722, 14.214], [5.072, 0.218, 23.554], [2.973, 1.885, 19.45], [7.879, 0.219, 23.488], [10.319, 0.217, 23.552], [0.255, 7.638, 18.115], [4.144, 0.251, 19.364], [7.882, 3.72, 23.501], [4.239, 7.083, 15.86], [6.502, 0.218, 22.022], [7.912, 1.975, 21.54], [7.93, 8.796, 19.465], [0.141, 5.469, 21.739], [10.323, 3.716, 23.554], [9.296, 7.152, 19.435], [1.255, 0.218, 22.03], [9.17, 5.465, 23.126], [9.646, -0.057, 15.399], [6.277, 2.568, 14.71], [6.505, 7.218, 22.022], [1.668, 9.173, 17.893], [2.593, 5.362, 19.412], [5.051, 1.998, 17.716], [2.364, 10.312, 15.219], [2.664, 1.964, 21.548], [8.0, 5.385, 19.441], [5.386, 1.968, 21.734], [5.35, 3.935, 18.296], [9.85, 1.589, 17.814], [3.897, 5.388, 15.296], [4.18, 4.108, 16.453], [5.938, 8.579, 14.494], [5.12, 5.003, 14.094], [7.923, 1.095, 14.321], [9.146, 0.232, 17.03], [9.448, 9.35, 18.121], [7.695, 4.738, 15.016], [6.886, 7.141, 15.916], [4.792, 7.954, 12.903], [7.439, 0.592, 16.699], [6.777, 5.362, 17.794], [5.012, 4.494, 11.048], [8.409, 6.327, 15.271], [1.313, 5.673, 17.816], [0.721, 0.532, 13.819], [4.18, 8.546, 18.111], [6.805, 8.781, 17.816], [1.314, 7.572, 16.085], [3.532, 1.828, 15.847], [0.742, 5.884, 15.948], [10.14, 5.772, 14.481]]}, "run_times": ["melt and quench of 2 cells with the learned potential PET-MAD, 64 runs (166 atoms): 2,985 to 5,822 s each on 4 vCPUs (AMD EPYC, Intel Xeon).", "r²SCAN relaxation, 128 runs (166 atoms): 103 to 894 s each on 16 vCPUs (AMD EPYC, Intel Xeon).", "HSE06 single point, 4 runs (166 atoms): 470 to 863 s each on 16 vCPUs (AMD EPYC, Intel Xeon)."]}